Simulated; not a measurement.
{"material": "amorphous Sb₃₇Ge₃₁Se₃₂", "nominal_atomic_percent": {"Ge": 31.0, "Sb": 37.0, "Se": 32.0}, "how_its_cells_were_made": "A learned potential (a NEP) cooled 6 melts of about 100 atoms (starting temperature 1200 K) at 0.7 K/ps, under 0.3 GPa, and another, PET-MAD, annealed them. VASP, in r²SCAN+rVV10 without spin, then relaxed each glass's atoms and volume at 0 K. The melts were cooled under a load, which was chosen to bring six trial glasses near their measured densities. So fast a quench leaves more disorder than a real glass has, and the composition may really crystallise or unmix.", "cell": "Number 2 of 6. One cell's values scatter about the glass's.", "atoms_in_the_cell": {"Ge": 32, "Sb": 38, "Se": 33}, "structure": {"method": "A learned potential's quench, last relaxed in r²SCAN+rVV10 by our DFT code.", "cubic_cell_side_angstrom": 14.438, "positions_angstrom": {"Ge": [[5.59, 7.87, 11.8], [2.24, 9.15, 4.15], [0.16, 4.1, 8.78], [12.62, 6.36, 2.51], [5.62, 11.25, 5.08], [10.24, 2.57, 12.46], [1.09, 10.11, 7.49], [10.09, 6.39, 13.63], [10.54, 6.76, 7.4], [5.94, 11.74, 2.65], [6.82, 9.95, 1.07], [12.27, 7.11, 0.09], [6.54, 7.34, 3.13], [10.71, 12.45, 3.91], [7.43, 3.97, 4.9], [0.2, 10.74, 14.01], [9.84, 0.7, 14.17], [2.75, 13.9, 1.01], [1.16, 14.43, 12.32], [12.44, 9.53, 13.99], [11.28, 5.02, 5.74], [9.37, 3.48, 6.29], [4.24, 9.3, 5.63], [9.15, 9.28, 11.86], [5.51, 13.76, 8.21], [5.97, 1.78, 7.72], [6.81, 5.87, 6.43], [7.68, 0.02, 5.16], [6.36, 11.31, 10.9], [7.29, 4.98, 2.63], [7.02, 12.59, 6.63], [2.32, 1.67, 10.75]], "Sb": [[5.87, 6.27, 14.0], [11.49, 6.19, 9.92], [1.34, 6.31, 0.26], [13.7, 3.76, 4.43], [2.23, 8.97, 13.76], [13.84, 8.32, 8.76], [11.86, 12.41, 11.71], [3.79, 2.26, 12.98], [2.08, 2.08, 0.9], [11.97, 3.58, 8.82], [13.88, 13.78, 5.12], [11.78, 9.52, 11.41], [8.11, 3.2, 8.68], [1.2, 2.0, 7.52], [14.02, 6.61, 5.03], [9.25, 4.38, 0.82], [0.78, 12.16, 1.85], [7.72, 7.84, 10.13], [0.24, 11.96, 11.64], [5.97, 5.19, 8.9], [3.06, 13.78, 7.05], [12.15, 14.07, 9.31], [1.08, 6.26, 7.56], [9.98, 0.9, 6.18], [9.15, 11.51, 7.82], [2.01, 2.96, 4.9], [9.12, 5.49, 11.32], [10.45, 10.91, 0.71], [11.83, 13.35, 0.03], [7.26, 3.7, 13.23], [9.01, 1.62, 2.12], [3.37, 5.18, 12.96], [7.95, 1.48, 11.43], [6.3, 1.81, 0.75], [9.31, 14.27, 8.84], [3.41, 6.82, 10.55], [5.73, 1.88, 5.04], [8.31, 13.23, 2.87]], "Se": [[11.68, 10.5, 2.95], [1.09, 12.43, 8.25], [1.61, 8.52, 11.25], [3.43, 12.25, 5.07], [7.95, 9.2, 3.24], [13.77, 5.93, 13.07], [2.7, 10.4, 2.14], [0.02, 0.96, 14.27], [5.04, 6.93, 5.09], [6.57, 10.2, 8.87], [12.04, 14.4, 3.32], [13.19, 1.29, 6.79], [1.83, 6.85, 3.65], [10.42, 5.99, 3.61], [11.27, 12.11, 6.18], [1.4, 0.62, 3.92], [12.25, 1.81, 10.86], [13.37, 4.12, 1.87], [1.0, 3.72, 11.0], [8.55, 11.58, 11.86], [7.66, 14.22, 13.5], [3.31, 13.47, 13.15], [4.83, 13.86, 2.22], [4.22, 3.26, 8.55], [8.37, 7.68, 6.61], [5.05, 10.13, 12.48], [8.67, 8.29, 14.04], [5.18, 4.08, 1.98], [0.34, 10.08, 5.19], [4.96, 8.18, 1.52], [11.87, 8.76, 7.04], [3.37, 9.33, 7.83], [5.46, 13.49, 10.58]]}}, "density": {"method": "The volume that VASP's r²SCAN+rVV10 gave after the learned potential's quench.", "known_error": "It was about 4% under the measured density in 32 chalcogenide glasses and films.", "g_per_cm3": 5.27}, "thermal_conductivity": {"method": "Calculated by the harmonic theory of Allen and Feldman, in r²SCAN+rVV10 without spin, by our plane-wave PAW DFT code. That relaxed the cell's atoms again at its volume, to 0.003 eV/Å, and found its force constants by perturbation theory, at 300 eV and Γ. They were interpolated to 4×4×4 wavevectors. The long-ranged forces of the Born charges are left out in this cell, where the filled and empty levels at that k-point, which may be a defect's, lie within 0.5 eV, and the levels there are smeared by 0.05 eV. A mode's diffusivity sums its couplings to the others by the heat flux, and we gave that sum's delta function a Gaussian's standard deviation of 0.36 meV, which is four spacings of the lower half of the modes. The modes have Bose–Einstein statistics, and the structure is frozen at every temperature. Anharmonicity, the long free paths of sound waves, any electrons' heat and a film's interfaces are left out.", "known_error": "It usually reads low, and it failed its check on changes. For about 35 chalcogenide glasses and films at room temperature, it gave a median of about 0.75 of the measured value, and 0.6 to 1.15 for eight in ten. Most bulk selenides read about 0.7, as did Ge₂Sb₂Te₅, the best-measured film, while one laboratory's films and two Te-rich glasses mostly read high. It followed the changes among bulk Ge–Ga–Se glasses, but among like tellurides it did worse than assuming none. Other temperatures are unchecked, and many such glasses soften or crystallise below 600 K.", "at_300_k_w_per_m_k": 0.163, "along_x_y_and_z_at_300_k_w_per_m_k": [0.146, 0.192, 0.151], "by_temperature_w_per_m_k": {"100 K": 0.15, "150 K": 0.157, "200 K": 0.161, "250 K": 0.162, "300 K": 0.163, "400 K": 0.164, "500 K": 0.164, "600 K": 0.164}}, "run_times": ["r²SCAN+rVV10 relaxation, perturbation theory and Allen–Feldman sums in our DFT code (103 atoms): 1,035 s on 16 vCPUs (AMD EPYC)."]}